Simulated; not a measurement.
{"formula": "Y2NiPt3Ga2", "space_group": "P3m1", "property": "plasma frequency and Fermi velocity", "method": {"name": "r²SCAN", "program": "The DFT code and BoltzTraP2 26.3.1", "known_error": "In our tests on 28 metals, its plasma frequencies missed the measured ones by 13% in the median and were mostly too high, most of all in the magnets Fe and FeSn, at 1.7 and 2.6 times the measured."}, "notes": ["BoltzTraP2 interpolated the bands from 436 irreducible k-points. The sums over the Fermi surface are at 300 K, without spin–orbit coupling. The plasma frequency is Drude's, unscreened. All electrons are taken to have one mean free path λ, which isn't calculated. Correlations that make electrons heavier are left out."], "values": {"plasma_frequency_eV": 4.68, "rms_fermi_velocity_1e5_m_per_s": 5.6, "resistivity_times_mean_free_path_1e-16_ohm_m2": 13.8, "lowest_plasma_frequency_eV": 3.56, "highest_plasma_frequency_eV": 5.15, "resistivity_times_mean_free_path_along_best_axis_1e-16_ohm_m2": 11.6, "resistivity_times_mean_free_path_along_worst_axis_1e-16_ohm_m2": 21.6}, "structure": {"cell": {"a": 4.295, "c": 9.076}, "sites": [["Y", "1a", 0, 0, 0], ["Y", "1b", "1/3", "2/3", 0.4924], ["Ni", "1a", 0, 0, 0.3173], ["Pt", "1a", 0, 0, 0.6554], ["Pt", "1b", "1/3", "2/3", 0.1763], ["Pt", "1b", "1/3", "2/3", 0.8282], ["Ga", "1c", "2/3", "1/3", 0.2515], ["Ga", "1c", "2/3", "1/3", 0.7448]], "relaxed_in": "r²SCAN", "starting_structure": "a calculated one from the Open Quantum Materials Database"}, "ground_state": {"method": "r²SCAN", "program": "dft", "energy_above_hull_meV_per_atom": 51, "magnetic_order": "none"}, "notes_on_the_results": {"notes": ["The plasma frequency is 5.15 eV in the ab plane and 3.56 along c, with a root mean square of 4.68. On their own k-mesh, these sums have 0.48 states per eV and atom at the Fermi level.", "The resistivity times λ is 11.6 × 10⁻¹⁶ Ω m² in the ab plane and 21.6 along c, with a harmonic mean of 13.8."]}, "run_times": {"this_property": ["r²SCAN single point with band energies (8 atoms, 405 k-points, bands at 68 k-points): 25 s on 4 vCPUs (AMD EPYC).", "r²SCAN single point with band energies, 4 runs (8 atoms, 405 k-points): from 12 s (bands at 192 k-points) to 20 s (bands at 320 k-points) on 16 vCPUs (AMD EPYC), summing to 68 s.", "BoltzTraP2, band interpolation and Boltzmann transport, 3 runs (8 atoms, 5 bands): from 8 s (68 irreducible k-points) to 8 s (436 irreducible k-points) on 4 vCPUs (AMD EPYC), summing to 24 s.", "Together these used 21 vCPU-minutes."]}}